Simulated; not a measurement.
{"material": "amorphous SiO₂/largely crystalline HfO₂ with an oxide layer of Ga, at 3.6×10¹⁴ cations/cm²", "family": "thinner and thicker dipole layers between amorphous silica and largely crystalline hafnia", "design": {"dopant": "Ga", "codopant": null, "share": 50, "cations": 4}, "added_cations_1e14_per_cm2": {"Ga": 3.63}, "method": "Learned potentials made this structure. NEP89 quenched the two films, and PET-MAD relaxed them, and then, with every mass set to 25 u, melted the middle of the stack at 5000 K, held it at 3200 K for 4.5 ps, cooled it to 1400 K in 9 ps and then to 100 K, and relaxed it. r²SCAN at 500 eV (PAW, Γ point, dipole correction) then relaxed it for up to 12 steps, towards 0.12 eV/Å. Atoms tagged 0 stayed where the potentials put them, and those tagged 2 moved as one body. The undoped stacks' and crystalline oxides' values were calculated beforehand in the DFT code, with the same PAW files. A threshold shift is the vacuum step of a blank, which is the same stack with a layer of HfO₂, less this stack's. The blank's layer has as many cations as this one. What HSE06 adds to the blank is taken from a blank with eight. No cell was tested for whether bonds still join the silica to the hafnia.", "check_against_measurements": "At this dose the method failed its check. With La, Al and Y, mean shifts from the blank were 0.165 V off, where predicting no shift gives 0.166, though the three came out in the measured order. From the stack with no layer, which wasn't the check's zero, they were 0.05 V off. The measured values were interpolated or scaled from other doses, and the other elements and quantities are unchecked at this one. No measured shift was compared for Ga.", "limits": "There is no silicon channel, gate metal or fixed charge, and the layer was put at the interface by hand. The potentials have no explicit long-range electrostatics. PET-MAD's energies favour large dipoles more than r²SCAN's do, so it probably exaggerates differences between layers. The slab's free faces can set its gap. The melt's height is fixed by an assumed volume for each oxide, which the added thickness mostly repeats.", "note": "This is one small glass. Its step scatters from glass to glass by 0.6 to 1.2 V, depending on the layer, so only the mean of many is a prediction. A state's shares are as the DFT code divides it among the atoms, and another division would give other shares.", "zero_of_the_shifts": "The blank only adds HfO₂ to HfO₂, which should shift nothing, yet its vacuum step lies 0.21 ± 0.05 V from that of the stack with no layer, for an unknown cause. So the zero of these shifts is unsure by about that much, and those from the blank were mostly more negative than the measured ones.", "threshold_shift_of_all_cells_V": {"mean": 0.1, "standard_error": 0.074, "cells": 126, "mean_from_the_stack_with_no_layer": 0.311}, "r2SCAN": {"vacuum_step_hafnia_less_silica_eV": -0.808, "slab_gap_eV": 3.827, "highest_filled_state_shares": {"Si": 0.0, "O": 0.95, "Hf": 0.04, "Ga": 0.0}, "lowest_empty_state_shares": {"Si": 0.02, "O": 0.53, "Hf": 0.24, "Ga": 0.21}, "threshold_shift_V": -1.356, "largest_force_left_eV_per_angstrom": 0.108, "dopants": {"Ga": {"effective_coordination_number": 4.09, "oxygen_bond_angstrom": 1.878, "share_of_its_oxygens_on_Si": 0.27, "share_of_its_oxygens_on_Hf": 0.8}}, "Si_O_Si_bridges": 41, "oxygens_on_one_Si": 14, "O_O_bonds": 0}, "structure_from_the_learned_potentials": {"cell_angstrom": [10.5, 10.5, 27.0], "elements": "Si Si O O Si O Si O O O O O Si O O O Si O O O O Si O O Si O O O O O Si O O O O O O Si O O Si O O O Si O O O O O O Si O Si O O O Si O Si Si O Si Si Si Si Si O Si O Si O O O O Hf O Hf O O Hf O O Hf Hf Hf O Hf Hf O Hf O O O O O O O O Hf Hf O O O Hf Hf O Hf O O O O O Hf O O Hf Hf O O O Hf O O O O O Hf O O O Hf Hf O O O O Hf Hf Hf O O O O O O Ga O O Ga O O Ga Ga", "tags": "1110110010101001010011110011100110001110111001110010000001111010000001102221222211111211211112222121222122122211211222111121112111222122112121211111111111", "positions_angstrom": [[8.136, 9.955, 11.844], [9.128, 7.248, 11.31], [9.596, 7.567, 9.795], [8.092, 8.083, 7.513], [0.254, 2.948, 8.82], [7.889, 8.301, 11.69], [3.524, 4.917, 7.538], [3.116, 3.634, 6.594], [4.073, 0.143, 10.604], [4.098, 6.416, 5.046], [5.299, 5.763, 15.739], [0.769, 2.7, 5.617], [3.011, 9.98, 9.559], [2.774, 8.664, 6.016], [2.64, 6.227, 7.179], [2.214, 3.783, 11.528], [5.498, 5.743, 5.679], [0.667, 4.398, 9.455], [1.29, 6.825, 5.091], [4.812, 10.078, 5.61], [7.403, 1.821, 9.684], [2.071, 4.745, 10.231], [10.044, 7.452, 12.618], [5.173, 2.219, 8.999], [6.309, 0.128, 5.805], [5.06, 5.32, 7.185], [4.219, 7.534, 12.116], [2.043, 6.236, 10.874], [3.274, 4.631, 9.129], [6.863, 2.955, 7.248], [2.055, 2.389, 6.573], [0.706, 4.985, 13.465], [2.059, 8.336, 12.58], [10.346, 6.828, 7.432], [1.585, 2.335, 8.132], [8.13, 5.674, 8.526], [1.452, 10.468, 9.699], [5.582, 1.842, 15.458], [5.416, 2.158, 11.656], [6.619, 6.899, 5.622], [0.232, 0.538, 10.644], [10.332, 1.986, 10.037], [6.628, 10.415, 11.559], [3.594, 10.123, 8.046], [2.75, 7.057, 5.785], [6.167, 6.724, 10.136], [6.534, 4.189, 10.275], [9.266, 10.242, 10.705], [6.418, 1.572, 5.045], [9.166, 7.465, 5.191], [0.744, 0.41, 12.15], [3.431, 10.082, 6.439], [10.021, 4.987, 5.68], [7.791, 7.989, 5.905], [2.642, 0.963, 6.075], [6.151, 4.342, 5.071], [6.517, 0.387, 7.39], [2.764, 7.591, 11.323], [2.966, 8.409, 9.959], [6.08, 2.673, 10.291], [2.038, 4.093, 13.15], [9.66, 3.036, 7.6], [7.246, 5.565, 9.915], [9.029, 7.041, 8.352], [10.364, 6.546, 5.821], [6.956, 3.012, 5.615], [6.589, 1.735, 8.275], [8.534, 3.008, 5.218], [9.867, 3.431, 6.026], [0.373, 8.027, 15.091], [5.131, 0.55, 11.77], [7.341, 9.453, 5.352], [5.975, 7.396, 21.948], [8.368, 9.144, 19.941], [3.168, 0.395, 21.896], [3.639, 2.136, 17.742], [5.646, 2.145, 20.137], [9.784, 0.392, 20.427], [5.975, 0.396, 21.949], [3.118, 9.146, 19.939], [6.156, 7.087, 12.142], [10.294, 5.095, 16.238], [5.978, 8.089, 13.997], [0.469, 9.433, 13.476], [10.184, 6.271, 14.536], [7.119, 9.144, 21.526], [9.724, 10.404, 18.254], [7.643, 2.402, 17.916], [4.533, 7.395, 20.422], [6.203, 5.456, 13.058], [3.309, 9.013, 17.688], [1.703, 2.657, 16.87], [6.939, 7.284, 17.313], [5.646, 5.644, 20.136], [3.117, 2.146, 19.939], [0.726, 0.392, 21.952], [3.117, 5.648, 19.94], [2.252, 10.024, 14.296], [8.416, 3.896, 21.901], [8.707, 5.795, 17.508], [1.871, 5.642, 21.527], [5.975, 3.896, 21.95], [0.396, 9.144, 20.139], [4.608, 0.035, 13.18], [7.12, 5.644, 21.527], [1.871, 2.143, 21.527], [8.306, 6.315, 15.344], [7.12, 2.144, 21.527], [0.725, 3.893, 21.955], [3.166, 3.895, 21.895], [3.306, 4.941, 13.678], [4.467, 7.364, 18.324], [8.367, 2.146, 19.942], [5.342, 5.656, 17.732], [0.029, 0.305, 15.116], [3.167, 7.396, 21.898], [9.783, 7.393, 20.427], [4.534, 3.896, 20.423], [1.947, 0.029, 17.008], [9.478, 3.864, 18.306], [8.95, 2.191, 16.356], [1.925, 1.242, 15.237], [0.395, 5.643, 20.14], [7.074, 4.56, 17.77], [8.309, 5.844, 11.216], [9.45, 7.536, 18.187], [0.395, 2.143, 20.142], [3.891, 8.86, 13.917], [4.288, 3.998, 18.28], [8.639, 9.353, 16.129], [0.727, 7.393, 21.952], [1.872, 9.142, 21.526], [9.783, 3.893, 20.428], [1.617, 8.076, 17.657], [8.416, 7.395, 21.901], [8.416, 0.394, 21.899], [4.253, 0.357, 18.339], [7.885, 9.23, 17.954], [4.535, 0.396, 20.424], [0.284, 9.306, 16.925], [5.646, 9.146, 20.136], [7.121, 0.499, 18.104], [8.367, 5.647, 19.942], [5.621, 3.027, 14.412], [5.751, 2.39, 17.012], [4.034, 8.675, 15.846], [8.55, 0.473, 15.187], [1.868, 2.678, 13.916], [6.726, 0.768, 15.122], [6.626, 7.13, 15.416], [3.951, 1.455, 15.729], [8.798, 10.187, 13.313], [10.489, 3.318, 16.851], [5.01, 4.678, 14.181]]}, "structure_after_r2SCAN": {"cell_angstrom": [10.5, 10.5, 27.0], "elements": "Si Si O O Si O Si O O O O O Si O O O Si O O O O Si O O Si O O O O O Si O O O O O O Si O O Si O O O Si O O O O O O Si O Si O O O Si O Si Si O Si Si Si Si Si O Si O Si O O O O Hf O Hf O O Hf O O Hf Hf Hf O Hf Hf O Hf O O O O O O O O Hf Hf O O O Hf Hf O Hf O O O O O Hf O O Hf Hf O O O Hf O O O O O Hf O O O Hf Hf O O O O Hf Hf Hf O O O O O O Ga O O Ga O O Ga Ga", "tags": "1110110010101001010011110011100110001110111001110010000001111010000001102221222211111211211112222121222122122211211222111121112111222122112121211111111111", "positions_angstrom": [[8.029, 9.929, 11.716], [9.059, 7.217, 11.271], [9.593, 7.552, 9.788], [8.092, 8.083, 7.513], [0.246, 2.94, 8.809], [7.82, 8.274, 11.6], [3.524, 4.917, 7.538], [3.116, 3.634, 6.594], [3.922, 0.163, 10.581], [4.098, 6.416, 5.046], [5.199, 5.728, 15.598], [0.769, 2.7, 5.617], [2.915, 9.972, 9.512], [2.774, 8.664, 6.016], [2.64, 6.227, 7.179], [2.192, 3.759, 11.474], [5.498, 5.743, 5.679], [0.645, 4.395, 9.418], [1.29, 6.825, 5.091], [4.812, 10.078, 5.61], [7.387, 1.839, 9.688], [2.046, 4.726, 10.191], [9.956, 7.435, 12.574], [5.157, 2.199, 8.971], [6.309, 0.128, 5.805], [5.06, 5.32, 7.185], [4.127, 7.523, 12.017], [1.971, 6.214, 10.812], [3.272, 4.618, 9.119], [6.863, 2.955, 7.248], [2.055, 2.389, 6.573], [0.568, 4.95, 13.329], [1.952, 8.299, 12.493], [10.346, 6.828, 7.432], [1.585, 2.335, 8.132], [8.13, 5.674, 8.526], [1.345, 10.435, 9.584], [5.453, 1.801, 15.309], [5.37, 2.124, 11.622], [6.619, 6.899, 5.622], [0.142, 0.499, 10.554], [10.29, 1.982, 10.011], [6.5, 10.334, 11.413], [3.594, 10.123, 8.046], [2.75, 7.057, 5.785], [6.126, 6.724, 10.049], [6.471, 4.186, 10.235], [9.162, 10.227, 10.58], [6.418, 1.572, 5.045], [9.166, 7.465, 5.191], [0.651, 0.332, 12.051], [3.431, 10.082, 6.439], [10.021, 4.987, 5.68], [7.791, 7.989, 5.905], [2.642, 0.963, 6.075], [6.151, 4.342, 5.071], [6.517, 0.387, 7.39], [2.671, 7.576, 11.242], [2.867, 8.4, 9.883], [6.04, 2.666, 10.276], [1.914, 4.067, 13.079], [9.66, 3.036, 7.6], [7.197, 5.553, 9.873], [9.029, 7.041, 8.352], [10.364, 6.546, 5.821], [6.956, 3.012, 5.615], [6.589, 1.735, 8.275], [8.534, 3.008, 5.218], [9.867, 3.431, 6.026], [0.274, 7.974, 15.005], [5.036, 0.525, 11.702], [7.341, 9.453, 5.352], [5.838, 7.346, 21.788], [8.23, 9.095, 19.781], [3.03, 0.345, 21.736], [3.512, 2.083, 17.596], [5.509, 2.096, 19.977], [9.647, 0.342, 20.266], [5.837, 0.346, 21.788], [2.98, 9.096, 19.779], [6.056, 7.085, 12.054], [10.189, 5.045, 16.128], [5.908, 8.07, 13.889], [0.359, 9.381, 13.385], [10.082, 6.224, 14.453], [6.981, 9.095, 21.366], [9.583, 10.36, 18.108], [7.511, 2.347, 17.757], [4.396, 7.346, 20.261], [6.049, 5.422, 12.897], [3.189, 8.962, 17.556], [1.578, 2.606, 16.742], [6.834, 7.218, 17.197], [5.509, 5.595, 19.976], [2.98, 2.096, 19.779], [0.588, 0.342, 21.792], [2.98, 5.599, 19.779], [2.148, 9.98, 14.19], [8.278, 3.846, 21.74], [8.581, 5.744, 17.385], [1.733, 5.592, 21.366], [5.837, 3.846, 21.79], [0.258, 9.094, 19.978], [4.535, 0.004, 13.117], [6.982, 5.595, 21.366], [1.733, 2.093, 21.366], [8.192, 6.267, 15.202], [6.982, 2.094, 21.367], [0.588, 3.843, 21.794], [3.028, 3.845, 21.734], [3.15, 4.918, 13.673], [4.352, 7.316, 18.168], [8.23, 2.096, 19.782], [5.212, 5.594, 17.591], [-0.09, 0.254, 14.989], [3.03, 7.346, 21.737], [9.645, 7.343, 20.266], [4.396, 3.846, 20.262], [1.822, -0.029, 16.876], [9.345, 3.803, 18.155], [8.826, 2.137, 16.202], [1.793, 1.198, 15.119], [0.258, 5.593, 19.98], [6.948, 4.503, 17.622], [8.243, 5.819, 11.183], [9.332, 7.499, 18.025], [0.257, 2.094, 19.981], [3.779, 8.831, 13.818], [4.155, 3.948, 18.123], [8.503, 9.307, 15.973], [0.589, 7.343, 21.791], [1.734, 9.092, 21.365], [9.645, 3.843, 20.267], [1.507, 8.014, 17.521], [8.279, 7.346, 21.741], [8.279, 0.344, 21.739], [4.129, 0.309, 18.183], [7.75, 9.192, 17.8], [4.397, 0.347, 20.263], [0.166, 9.24, 16.808], [5.508, 9.096, 19.976], [6.978, 0.449, 17.943], [8.23, 5.597, 19.781], [5.498, 2.998, 14.274], [5.626, 2.344, 16.86], [3.948, 8.622, 15.726], [8.434, 0.441, 15.05], [1.706, 2.642, 13.808], [6.614, 0.744, 14.969], [6.522, 7.098, 15.303], [3.826, 1.411, 15.572], [8.686, 10.182, 13.178], [10.36, 3.256, 16.707], [4.887, 4.649, 14.06]]}, "run_times": ["melt and quench of 2 cells with the learned potential PET-MAD, 64 runs (154 atoms): 1,950 to 4,652 s each on 4 vCPUs (AMD EPYC, Intel Xeon).", "r²SCAN relaxation, 128 runs (154 atoms): 86 to 663 s each on 16 vCPUs (AMD EPYC, Intel Xeon).", "HSE06 single point, 4 runs (154 atoms): 330 to 685 s each on 16 vCPUs (AMD EPYC, Intel Xeon)."]}